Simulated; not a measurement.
{"formula": "Ca2Mg2Zn", "space_group": "Cmc2_1", "property": "Bader charges", "method": {"name": "r²SCAN, with Bader's analysis of the density", "program": "our DFT code", "known_error": "In our tests on over 100 crystals, our DFT code's and VASP's mean charges of an element differed by 0.01 e in the median, and by about 0.3 e at most, in perchlorates, where our DFT code's match a calculation with all the electrons."}, "notes": ["Sites are numbered by element in the order of the structure's list, and are given only where an element's atoms differ by 0.05 e or more.", "A Bader charge is not an oxidation state: in a salt it's usually smaller, and in an alloy it also counts how the atoms share the space.", "Our own script averages the atoms' charges, and gives any maximum of the density on a bond between two like atoms of a non-metal or metalloid to those atoms.", "Electrons between the atoms, as in an electride, count as an atom's unless the density has a maximum there."], "structure": {"cell": {"a": 4.815, "b": 10.589, "c": 10.54}, "sites": [["Ca", "4a", 0, 0.098, 0], ["Ca", "4a", 0, 0.2019, 0.337], ["Mg", "4a", 0, 0.1723, 0.653], ["Mg", "4a", 0, 0.4888, 0.7455], ["Zn", "4a", 0, 0.3939, 0.007]], "relaxed_in": "r²SCAN", "starting_structure": "a calculated one from the Alexandria database"}, "values": {"mean_charges_e": {"Ca": 1.22, "Mg": 0.17, "Zn": -2.77}, "charges_of_unlike_sites_e": {"Ca1": 1.26, "Ca2": 1.18, "Mg1": 0.22, "Mg2": 0.11}, "mean_basin_volumes_Å3": {"Ca": 17.7, "Mg": 25.0, "Zn": 49.0}}, "ground_state": {"method": "r²SCAN", "program": "our DFT code", "energy_above_hull_meV_per_atom": 53, "magnetic_order": "none"}, "run_times": {"this_property": ["Our DFT code, r²SCAN single point with Bader charges (10 atoms, 384 k-points): 43 s on 4 vCPUs (AMD EPYC)."]}}